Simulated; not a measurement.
{"formula": "W2MoSe6", "space_group": "P3m1", "property": "Pockels effect", "method": {"name": "r²SCAN perturbation theory for χ⁽²⁾, the Raman tensors and the Born charges, and r²SCAN+rVV10 finite displacements for the vibrations at Γ, in a clamped cell at 0 K and at low optical frequency", "program": "The DFT code, with our own scripts for combining those by Veithen, Gonze and Ghosez's formula", "known_error": "In our tests on three crystals whose gaps in r²SCAN are under 1.5 eV, CdSe's r was 0.9 times the measured one, GaAs's 1.4 times, and CuCl's had the wrong sign."}, "notes": ["r is in Voigt's notation, with x along a and z along c. Symmetry gives the entries that aren't listed, and all change sign in the inverted crystal.", "Each largest value is over all polarisations of the light and directions of the field. The field's sense, which isn't given, is the one that makes r positive, and its parts' signs follow that.", "A field E changes the refractive index n by −n³rE/2.", "The values leave out spin–orbit coupling.", "The remaining notes are on the crystal's structure and ground state.", "The gap in r²SCAN+rVV10 is typically 20 to 30% too narrow, by our tests."], "caution": "The crystal's structure or ground state is in some doubt; see the notes after the results.", "structure": {"cell": {"a": 3.301, "c": 20.304}, "sites": [["W", "1a", 0, 0, 0], ["W", "1b", "1/3", "2/3", 0.3237], ["Mo", "1a", 0, 0, 0.6469], ["Se", "1a", 0, 0, 0.2417], ["Se", "1a", 0, 0, 0.4057], ["Se", "1b", "1/3", "2/3", 0.082], ["Se", "1b", "1/3", "2/3", 0.5652], ["Se", "1b", "1/3", "2/3", 0.7286], ["Se", "1b", "1/3", "2/3", 0.918]], "relaxed_in": "r²SCAN+rVV10", "starting_structure": "a calculated one from the Alexandria database"}, "values": {"largest_r_pm_per_V": 0.14, "largest_n3r_pm_per_V": 1.85, "largest_n3r_over_the_permittivity_along_the_field_pm_per_V": 0.33, "of_the_largest_r": {"light_polarised": "along c", "field": "along c", "electrons_part_pm_per_V": 0.12, "ions_part_pm_per_V": 0.02, "clamped_permittivity_along_the_field": 5.63, "vibrations_that_give_most": [{"frequency_cm-1": 30, "part_pm_per_V": 0.02, "kinetic_energy": "49% on Se and 42% on W"}, {"frequency_cm-1": 34, "part_pm_per_V": 0.01, "kinetic_energy": "54% on Se, 27% on W and 19% on Mo"}, {"frequency_cm-1": 245, "part_pm_per_V": -0.01, "kinetic_energy": "100% on Se"}]}, "r_pm_per_V": {"r33": -0.14, "r51": 0.03, "r13": 0.02, "r22": 0.01}, "electrons_parts_pm_per_V": {"r33": -0.12, "r51": 0.04, "r13": 0.01, "r22": -0.03}, "ions_parts_pm_per_V": {"r33": -0.02, "r51": 0.0, "r13": 0.0, "r22": 0.04}, "refractive_indices_for_light_polarised": {"across c": 3.803, "along c": 2.366}}, "ground_state": {"method": "r²SCAN+rVV10", "program": "dft", "energy_above_hull_meV_per_atom": 11, "magnetic_order": "none"}, "notes_on_the_results": {"notes": ["The electrons' response keeps r²SCAN's own gap, which is about 1.3 eV on its k-mesh, though a mesh can miss the band edges. The cell is clamped, as above its acoustic resonances, so the part that a piezoelectric strain adds is left out.", "The product n³r is largest for about the same light and field as r.", "The ratio of n³r to the clamped permittivity along the field is largest for about the same light and field as r.", "The remaining notes are on the crystal's structure and ground state.", "In a separate calculation of its elastic constants at 0 K, a strain lowered the structure's energy, so it came out mechanically unstable. These values are for it undistorted.", "The crystal lies 11 meV per atom above another structure of this formula, one from our own calculations in space group Cmcm."]}, "run_times": {"this_property": ["r²SCAN DFPT Raman tensors and χ⁽²⁾ with their ground state (9 atoms, 98 k-points, 507-point k-mesh for the density and further k-points of its own for the field's response): 5.2 min on 16 vCPUs (Intel Xeon).", "r²SCAN+rVV10 finite-difference Γ-point phonons with their ground state (9 atoms, 144 k-points): 47 s on 16 vCPUs (AMD EPYC).", "r²SCAN DFPT permittivity and Born charges with their ground state (9 atoms, 144 k-points, further k-points of its own for the field's response): 27 s on 16 vCPUs (AMD EPYC).", "Together these used 1.7 vCPU-hours."]}}